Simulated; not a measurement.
{"formula": "C2H3KS3", "space_group": "P2_1/c", "property": "relaxed structure and formation energy", "method": {"name": "r²SCAN+rVV10", "program": "dft", "known_error": "On molecular and organic crystals with hydrogen in our tests, none with a Hubbard U, it put 14 formation energies 0.1 eV per atom below their measured enthalpies, and made volumes 5% too small, on average. Its competing phases and elements may have used one too. Put on one zero, their energies agreed within 0.13 meV per atom in nine of ten, but about one magnetic run in fifty ended in another state."}, "notes": ["The hull is built from a list of measured and predicted phases of these elements, in the same method. Most of those were relaxed by a learned potential and then loosely by DFT, which in a few left the potential's cell as it was.", "The formation energy leaves out zero-point energy, which matters with so much hydrogen.", "An organic compound can lie far above the hull and still keep, since its bonds change only over high barriers.", "The groups are judged by their atoms' distances, and leave out bonds to metals.", "A label such as C1 counts that element's sites, in the structure's order.", "Our list of phases has no other structure of this formula, so none was compared.", "The gap in r²SCAN+rVV10 is typically 20 to 30% too narrow, by our tests."], "structure": {"cell": {"a": 7.552, "b": 6.519, "c": 12.718, "beta": 91.39}, "sites": [["K", "4e", 0.0022, 0.1793, 0.1181], ["C", "4e", 0.2067, 0.1964, 0.3835], ["C", "4e", 0.4541, 0.5388, 0.1656], ["H", "4e", 0.3879, 0.0315, 0.7319], ["H", "4e", 0.4165, 0.0383, 0.5923], ["H", "4e", 0.4216, 0.7014, 0.1603], ["S", "4e", 0.0189, 0.679, 0.1285], ["S", "4e", 0.3122, 0.0096, 0.3078], ["S", "4e", 0.3205, 0.1297, 0.9548]], "relaxed_in": "r²SCAN+rVV10", "before_relaxation": {"source": "a measured one from the Crystallography Open Database", "space_group": "P2_1/c", "cell": {"a": 7.664, "b": 6.58, "c": 12.843, "beta": 91.56}, "sites": [["K", "4e", 0.0016, 0.1841, 0.1173], ["C", "4e", 0.2087, 0.2015, 0.3838], ["C", "4e", 0.4567, 0.5428, 0.1627], ["H", "4e", 0.397, 0.03, 0.713], ["H", "4e", 0.421, 0.016, 0.597], ["H", "4e", 0.423, 0.671, 0.158], ["S", "4e", 0.0134, 0.6842, 0.1296], ["S", "4e", 0.3129, 0.0147, 0.3101], ["S", "4e", 0.3196, 0.1274, 0.9541]]}}, "values": {"formation_energy_eV_per_atom": -0.29, "energy_above_hull_meV_per_atom": 99, "cohesive_energy_eV_per_atom": 3.91, "band_gap_eV": 2.47, "gap_is_direct": false, "least_direct_gap_eV": 2.51, "density_g_per_cm3": 1.72, "volume_Å3_per_atom": 17.39, "magnetic_order": "none", "covalent_groups_of_non_metals_per_formula_unit": {"C2H3S3": 1}, "dimensions_of_bonding": 2, "is_polar": false, "nearest_neighbours_Å": {"C–H": 1.09, "C–S": 1.68, "K–S": 3.23}, "neighbours": {"K": "8 S at 3.23 to 3.50 Å", "C1": "3 S (1 at 1.68, 1 at 1.71 and 1 at 1.76 Å)", "C2": "3 H at 1.09 Å and 1 S at 1.80 Å", "H1, H2 and H3": "1 C at 1.09 Å", "S1": "1 C at 1.71 Å and 4 K (1 at 3.23, 1 at 3.26 and 2 at 3.27 Å)", "S2": "2 C at 1.76 and 1.80 Å (106° apart) and 2 K at 3.36 and 3.50 Å", "S3": "1 C at 1.68 Å and 2 K at 3.23 and 3.28 Å"}, "shortest_distances_of_other_pairs_Å": {"K–C": 3.49, "K–K": 3.81}, "lowest_mixture_of_other_formulas": [{"formula": "CH4", "space_group": "I-43m", "share_of_atoms": 0.417, "formation_energy_eV_per_atom": -0.258, "structure_is_from": "the Materials Project"}, {"formula": "K2S5", "space_group": "P2_12_12_1", "share_of_atoms": 0.389, "formation_energy_eV_per_atom": -0.723, "structure_is_from": "the Materials Project"}, {"formula": "C", "share_of_atoms": 0.139}, {"formula": "S", "share_of_atoms": 0.056}], "energy_above_that_mixture_meV_per_atom": 99}, "measured": ["Measured at 200 K: a = 7.664 Å, b = 6.580 Å, c = 12.843 Å and β = 91.56° (Stueber et al., Inorganic Chemistry, 2001; COD 4319515). The relaxed volume is 3.3% smaller. In the measured cell, the relaxed fractional coordinates put every atom but H within 0.06 Å of its measured place, and every H within 0.26 Å. A measured place of H is often rough, above all where it was found with X-rays, which hardly see H and put it too near the atom that it is bonded to.", "Measured: volume 17.98 Å³/atom (200 K, diffraction)."], "notes_on_the_results": {"notes": ["DFT reaches this structure both by itself and after a learned potential has taken the relaxation's first steps. No distortion of lower symmetry was looked for, except any that an order of spins or orbitals brings, so the crystal may be unstable against one.", "The strongest bonds, judged by their lengths, form layers, and the shortest contact between those is H–H at 2.62 Å. Between atoms other than H it is S–S at 3.37 Å.", "The formation energy is relative to bcc K, graphite, H₂ molecules and orthorhombic S₈.", "The relaxed crystal is itself among the listed phases, and the Materials Project or the COD lists a sample in its space group.", "No moments survive from a start with parallel spins.", "The band gap is indirect, from a point near k = (0.38, 0, −0.16) to a point near k = (0, 0.4, 0). The least direct gap lies at a point near k = (0.4, 0.4, 0). Here k is in the reciprocal axes of the conventional cell."]}, "run_times": {"relaxation_and_ground_state": ["The learned potential PET-MAD, first guess at the structure, which DFT may not use (36 atoms): 17 s on 4 vCPUs (AMD EPYC).", "r²SCAN+rVV10 single point, 2 runs (36 atoms, 18 k-points, spin-polarised): 11 to 12 s each on 16 vCPUs (AMD EPYC).", "r²SCAN+rVV10 relaxation, 4 runs (36 atoms): from 16 s (12 k-points, 9 steps) to 30 s (18 k-points, 13 steps) on 16 vCPUs (AMD EPYC), summing to 90 s.", "r²SCAN+rVV10 single point with band energies, 3 runs (36 atoms, 18 k-points): from 10 s (bands at 10 k-points) to 21 s (bands at 58 k-points) on 16 vCPUs (AMD EPYC), summing to 46 s.", "Together these used 44 vCPU-minutes."]}}